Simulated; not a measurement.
{"step": "CH3C(CH)CHC(CH2)CH3* → CH3C(C)CHC(CH2)CH3* + H*", "face": "Ru(0001)", "about": "Part of a network of reactions for the thermal atomic layer deposition of Ru on itself. The slab was cut from the crystal at rev-vdW-DF2's lattice (a = 2.711, c = 4.276 Å), and is 6.4 Å thick, with its lowest 50% of atoms held. In rev-vdW-DF2's tests of this slab with Cl, CO and an adatom, a finer k-mesh than the energies' moved an energy of adsorption by up to 0.01 eV (0.5%), a wider cell (where the site was the same) by 0.01 eV (0.6%), and more held layers by 0.07 eV (3.3%), where the percentages are of those energies' mean size.", "method": "Plane-wave PAW DFT in our DFT code. rev-vdW-DF2 made the structures and vibrations, from starts that learned potentials proposed, and r²SCAN+rVV10, optB88-vdW and RPBE are single points on those structures. optB88-vdW is close kin to rev-vdW-DF2, so their agreement shows little, and RPBE has no dispersion, so it binds large fragments too weakly. A star marks what is adsorbed. Each fragment is alone in its cell on a clean face, where a film that grows is crowded and rough. Energies are electronic, with no zero-point energy unless they say so. The slab is Ru64, with its lowest 32 atoms held, in a cell of 1.02 nm² by 25 Å, with a dipole correction. Its k-mesh is 2×2 shifted for structures and 3×3 shifted for energies, which are extrapolated from a Gaussian smearing of 0.2 eV. Each energy had a search for lower electronic states. rev-vdW-DF2's also tested for a magnet, and the other methods have spin only where it found one. Wavenumbers are with the slab held still, so by the reduced mass the stretch of a bond to one of its atoms is too low, by up to about half where that atom is much the lighter. Reactants and products are each at their lowest found, and apart, from runs that aren't among those timed here. Atoms count as bonded within 1.22 times the sum of their covalent radii plus 0.1 Å, and hollows of different stacking aren't told apart.", "search": "The learned potential PET-MAD began 18 scans and 40 guesses with the bonds half made, and refined the lowest, which it also tried at 24 other places. Another learned potential climbed from 32 copies of the lowest tops. DFT tried 2 of the lowest paths, and a lower one may exist. Moves between sites and conformers are taken to be faster than the step. One calculator jumped between all these structures, which is the likely cause of any warning on its trajectory's energy.", "known_errors": ["Against 15 barriers of small molecules on Ru, Rh, Ir and NiAl, derived from measurements (three are those of functionals that match molecular beams, one of them RPBE), the mean absolute error was 0.41 eV (46% of the mean size) in rev-vdW-DF2, 0.50 (55%) in r²SCAN+rVV10, 0.35 (39%) in optB88-vdW and 0.16 (18%) in RPBE. On average rev-vdW-DF2 put the 7 from the gas 0.56 eV (77%) too low, the 5 splittings on the surface 0.29 eV (31%) too low and the 3 recombinations 0.28 eV (22%) too high. In rev-vdW-DF2, 29 differences between them of over 0.2 eV (0.87 on average) were 58% off, and 86% had the right sign. So rev-vdW-DF2 missed our pass mark (0.2 eV and 25%, with differences under 50% off and 85% right in sign). RPBE met it. Trends between faces are barely tested. No measured case had a halogen, a precursor or a large ligand, or was on Mo or a silicide.", "A random 162 steps were searched again on PET-MAD alone, about three times as hard and from another seed. In rev-vdW-DF2 its top was over 0.1 eV lower (about 14% of a typical barrier) in 24, and that much higher in 11. Only 10 of the lower ones were converged saddles that lead to the products, and those were at most 0.5 eV lower.", "As a test of the program alone, VASP made r²SCAN+rVV10 single points on the same structures for 1099 steps of smaller fragments without spin. Its barriers differed from our DFT code's by a mean 0.004 eV (0.6% of their mean size), and by at most 0.03."], "outcome": "The top is a saddle that was converged on DFT's forces, with a negative curvature along its mode. DFT relaxations from its two sides gave the structures before and after it. Those could stop at 0.05 eV/Å, so either may be a shelf and no true minimum.", "top_above_the_reactants_eV": {"rev-vdW-DF2": 0.18, "r²SCAN+rVV10": 0.18, "optB88-vdW": 0.21, "RPBE": 0.2, "range": "0.03 eV, 16% of their mean size (0.03 eV without RPBE)"}, "reaction_energy_eV": {"rev-vdW-DF2": -0.42, "r²SCAN+rVV10": -0.47, "optB88-vdW": -0.4, "RPBE": -0.41, "range": "0.07 eV, 16% of their mean size (0.07 eV without RPBE)", "signs": "agree"}, "rates": {"about": "By transition-state theory, at kT/h over the highest in free energy of the top and the two sides, with no tunnelling, diffusion or count of equivalent paths. Where two fragments meet, a constant is per site, and is to be multiplied by both coverages. The adsorbate's atoms vibrate harmonically on a rigid slab, with imaginary modes and those under 50 cm⁻¹ raised to that, which understates the entropy of what is loosely bound.", "°C": [200, 300, 400], "forward": {"rev-vdW-DF2_zero_point_change_to_the_top_eV": -0.1, "rev-vdW-DF2_prefactor_over_the_top_at_300_°C_per_s": "1.1e+13", "log10_rate_constant_per_s": {"rev-vdW-DF2": [12.1, 12.3, 12.5], "r²SCAN+rVV10": [12.1, 12.4, 12.5], "optB88-vdW": [11.8, 12.1, 12.3], "RPBE": [11.9, 12.2, 12.4], "range": [0.3, 0.3, 0.2], "range_without_RPBE": [0.3, 0.3, 0.2]}}, "backward": {"rev-vdW-DF2_zero_point_change_to_the_top_eV": -0.01, "rev-vdW-DF2_prefactor_over_the_top_at_300_°C_per_s": "1.0e+13", "log10_rate_constant_per_s": {"rev-vdW-DF2": [6.6, 7.8, 8.6], "r²SCAN+rVV10": [6.2, 7.5, 8.3], "optB88-vdW": [6.6, 7.8, 8.6], "RPBE": [6.7, 7.8, 8.6], "range": [0.5, 0.3, 0.3], "range_without_RPBE": [0.4, 0.3, 0.3]}}}, "in_rev-vdW-DF2": {"apart": {"CH3C(CH)CHC(CH2)CH3*": "C to 3 Ru; H to 1 Ru (×2); C to 1 Ru (×3); C to 2 Ru", "CH3C(C)CHC(CH2)CH3*": "C to 3 Ru; C to 1 Ru (×3); C to 2 Ru; H to 1 Ru", "H*": "H to 3 Ru"}, "along_the_path": {"before": {"eV_against_the_top_on_the_structures_mesh": -0.19, "parting_C1–H2_Å": 1.18, "bonded": "C to 3 Ru; H to 1 Ru (×2); C to 1 Ru (×3); C to 2 Ru"}, "top": {"eV_against_the_top_on_the_structures_mesh": 0.0, "parting_C1–H2_Å": 1.56, "bonded": "C to 3 Ru; H to 1 Ru (×2); C to 1 Ru (×3); C to 2 Ru"}, "after": {"eV_against_the_top_on_the_structures_mesh": -0.59, "parting_C1–H2_Å": 3.13, "bonded": "C to 3 Ru; H to 3 Ru; C to 1 Ru (×3); C to 2 Ru; H to 1 Ru"}}, "at_the_top": {"bonds_to_the_slab_Å": {"C1–Ru(s)": [2.02, 2.02, 2.1], "H2–Ru(s)": [1.68], "C3–Ru(s)": [2.2], "C8–Ru(s)": [2.47], "C10–Ru(s)": [2.2], "C11–Ru(s)": [2.19, 2.33], "H13–Ru(s)": [1.95]}, "own_bonds_Å": {"C1–C3": 1.43, "C3–C4": 1.51, "C3–C8": 1.46, "C8–C10": 1.43, "C10–C11": 1.49, "C11–H13": 1.16, "C10–C14": 1.52}, "bader_charge_e": -0.78, "bader_charges_e": {"C1": -0.43, "C3": -0.07, "C4": 0.03, "C8": -0.1, "C10": -0.07, "C11": -0.24, "C14": 0.03}, "work_function_eV": {"clean": 5.3, "with_it": 4.27}, "d_band_centre_of_the_bonded_atoms_when_clean_eV": -1.46, "largest_move_of_a_slab_atom_Å": 0.19, "wavenumbers_cm-1": "783i 102 139 139 179 213 232 252 273 278 337 392 436 444 459 521 534 581 588 654 815 870 893 954 961 989 1005 1013 1077 1141 1197 1278 1313 1347 1351 1404 1409 1410 1415 1427 1432 1812 2351 2877 2909 2909 2924 2972 2996 2998 3025", "structure_Å": "C1 0.00 0.00 1.32; H2 -1.29 -0.77 1.76; C3 1.08 -0.42 2.16; C4 1.00 -1.58 3.13; H5 0.23 -2.30 2.82; H6 0.74 -1.21 4.14; H7 1.96 -2.11 3.19; C8 2.24 0.47 2.26; H9 3.12 0.02 2.72; C10 2.22 1.90 2.19; C11 0.94 2.60 1.90; H12 0.14 2.51 2.66; H13 1.13 3.74 1.94; C14 3.26 2.63 3.02; H15 2.89 2.76 4.05; H16 3.46 3.64 2.61; H17 4.22 2.09 3.05; Ru(s) -1.37 -0.82 0.09; Ru(s) 1.42 -0.83 0.03; Ru(s) 0.02 1.65 0.15; Ru(s) 2.77 1.54 0.10; Ru(s) 1.35 3.90 0.02"}}, "run_times": ["a search for a fragment's poses with the learned potential PET-MAD (81 atoms): 289 s on 16 vCPUs (AMD EPYC).", "a search for a step's saddles with the learned potential PET-MAD (81 atoms): 334 s on 16 vCPUs (AMD EPYC).", "rev-vdW-DF2 search for a saddle and its ends in our DFT code, with the learned potential PET-MAD choosing the steps (81 atoms): 463 s on 16 vCPUs (AMD EPYC).", "rev-vdW-DF2 relaxation of a slab in our DFT code (64 atoms): 29 s on 16 vCPUs (AMD EPYC).", "rev-vdW-DF2 single point on a slab in our DFT code, with a search for lower electronic states, 3 runs (64 to 81 atoms): 18 to 319 s each on 16 vCPUs (AMD EPYC).", "r²SCAN+rVV10 single point on a slab in our DFT code, with a search for lower electronic states, 2 runs (64 to 81 atoms): 115 to 173 s each on 16 vCPUs (AMD EPYC).", "optB88-vdW single point on a slab in our DFT code, with a search for lower electronic states, 2 runs (64 to 81 atoms): 35 to 57 s each on 16 vCPUs (AMD EPYC).", "RPBE single point on a slab in our DFT code, with a search for lower electronic states, 2 runs (64 to 81 atoms): 31 to 54 s each on 16 vCPUs (AMD EPYC).", "searches for saddles and their ends with a learned potential, and not DFT (81 atoms): 20 s on one shared H100.", "rev-vdW-DF2 force constants of an adsorbate by finite differences in our DFT code, 3 runs (81 atoms): 466 to 621 s each on 16 vCPUs (AMD EPYC)."]}